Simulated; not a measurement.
{"formula": "Rb3WH7", "space_group": "Fmm2", "property": "effective masses", "method": {"name": "r²SCAN without spin–orbit coupling or phonons, as the bare bands' conductivity masses, averaged over each edge's carriers at 300 K", "program": "The DFT code and BoltzTraP2 26.3.1", "known_error": "We have no test on magnets or on bands as narrow as its holes', whose masses depend strongly on the functional, and whose real carriers often hop as small polarons."}, "notes": ["A carrier's mass is the harmonic mean over directions.", "The distance to the next band is the least at one k-point, among the states within 0.1 eV of the edge.", "Spin–orbit coupling on its heavy atoms can change the masses markedly.", "The moments are held in their order, which a real crystal may have lost at 300 K. Another order, even of nearly the same energy, can halve or double a heavy mass.", "Values are capped at 50 mₑ. A heavier mass is only rough, and the interpolation's noise can make it far too light.", "The remaining notes are on the crystal's structure and ground state.", "The magnetic orders were compared without spin–orbit coupling, which is strong on W, and can change which is lowest.", "r²SCAN can choose the wrong magnetic order, or give one to a crystal that really has none."], "caution": "The crystal's structure or ground state is in some doubt; see the notes after the results.", "structure": {"cell": {"a": 8.974, "b": 9.329, "c": 8.738}, "sites": [["Rb", "4a", 0, 0, 0], ["Rb", "8b", 0.25, 0.25, 0.2327], ["W", "4a", 0, 0, 0.4771], ["H", "4a", 0, 0, 0.6846], ["H", "8c", 0, 0.1991, 0.4762], ["H", "8d", 0.1131, 0, 0.3107], ["H", "8d", 0.1923, 0, 0.5354]], "relaxed_in": "r²SCAN", "starting_structure": "a calculated one from the Alexandria database"}, "values": {"electron_mass_mₑ": 2.0, "electron_masses_by_direction_mₑ": {"along a": 1.5, "along b": 1.5, "along c": 6.8}, "electron_density_of_states_mass_mₑ": 2.6, "effective_density_of_conduction_states_at_300_K_per_cm3": 1.1e+20, "distance_to_the_next_conduction_band_of_its_spin_eV": 0.3, "hole_mass_mₑ": 16, "hole_masses_by_direction_mₑ": {"along b": 11, "along a": 11, "along c": "over 50"}, "hole_density_of_states_mass_mₑ": 16, "effective_density_of_valence_states_at_300_K_per_cm3": 1.7e+21, "distance_to_the_next_valence_band_of_its_spin_eV": 0.0}, "ground_state": {"method": "r²SCAN", "program": "dft", "energy_above_hull_meV_per_atom": 59, "magnetic_order": "antiferromagnetic"}, "notes_on_the_results": {"notes": ["Holes: 10.6 mₑ along b, 10.9 along a and 410 along c, with a harmonic mean of 15.9. Their density-of-states mass, with all bands and valleys, is 16.4 mₑ. At the edge's own wavevector, the next band of its spin lies 0.15 eV lower. Among the states within 0.1 eV of the edge, that vertical distance falls to zero.", "The magnetic cell is twice as large as the crystal's primitive cell. That folds the bands, so the next band can be the same one, brought from another wavevector.", "The remaining notes are on the crystal's structure and ground state.", "Without a U, the gap in r²SCAN of a compound with moments on an open d shell can be several times too narrow."]}, "run_times": {"this_property": ["r²SCAN single point with band energies, 5 runs (22 atoms, 108 k-points, spin-polarised): from 30 s (bands at 36 k-points) to 99 s (bands at 320 k-points) on 16 vCPUs, summing to 4.4 min.", "BoltzTraP2, band interpolation and Boltzmann transport (22 atoms, 8 bands, 366 irreducible k-points): 4 s on 4 vCPUs (Intel Xeon).", "Together these used 70 vCPU-minutes."]}}